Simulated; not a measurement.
{"formula": "CdSiP2", "space_group": "I-42d", "property": "lattice thermal conductivity", "of": {"temperature_K": 300}, "method": {"name": "the phonons' Boltzmann equation with three-phonon, four-phonon and isotope scattering, and wave-like tunnelling between branches, on forces from r²SCAN", "program": "The DFT code, phono3py 4.13 and FourPhonon 1.3, with our own scripts for the force constants", "known_error": "In our test of r²SCAN near 300 K on 44 crystals that are bonded in three dimensions, it lay typically 13% above single crystals' measured values and 50% above polycrystals', and one in ten was off by a factor of 2."}, "notes": ["The crystal is taken as perfectly ordered, and any mixing of its elements on one kind of site, as in a solid solution, would usually lower the conductivity, and greatly if their masses differ widely.", "The conductivity is a mean over directions, for the perfect lattice as it is at 0 K, whether or not that survives to this temperature.", "The force constants were fitted to the forces in 140 randomly displaced supercells, with Born charges found by perturbation theory with r²SCAN.", "The strongest bonds set the cubic forces' share, which says little of a loosely held atom.", "The carriers' medians are weighted by the heat that each mode carries, and that of the free path needn't be the product of the other two. These medians follow whichever modes still carry the heat, so more scattering can raise them.", "Branches are counted from the lowest at each wavevector.", "The phonons' mesh has 1,210 wavevectors, and a listed mode's share of the heat is that of all its equivalent wavevectors together. The modes nearest Γ also stand for the longer waves that the mesh misses, so their shares, and those of the lowest frequencies, depend on the mesh.", "Tunnelling between branches is in the conductivity, and is left out of the shares of the heat and of the medians. Tunnelling isn't calculated again for any figure in grains, with one isotope or without four-phonon scattering.", "The grains' walls are taken to scatter every phonon.", "Wavevectors q are in the reciprocal axes of the conventional cell.", "The remaining notes are on the crystal's structure and ground state.", "The gap in r²SCAN is typically 20 to 30% too narrow, by our tests."], "values": {"conductivity_W_per_m_K": 13, "conductivity_by_axis_W_per_m_K": {"a": 13, "b": 13, "c": 12}, "isotopically_pure_conductivity_W_per_m_K": 13, "conductivity_in_100_nm_grains_W_per_m_K": 3.8, "lattice_thermal_diffusivity_mm2_per_s": 7.7, "isochoric_heat_capacity_MJ_per_m3_K": 1.66, "heat_carriers": {"median_free_path_nm": 390, "median_speed_km_per_s": 2.8, "median_lifetime_ps": 110, "percent_of_heat_capacity_that_carries_half_the_heat": 0.27}, "frequency_below_which_heat_is_carried_cm-1": {"50%": 37, "90%": 82}, "percent_of_heat_by_frequency_cm-1": {"0 to 20": 10, "20 to 40": 44, "40 to 60": 31, "60 to 80": 5, "80 to 100": 3, "100 to 120": 0, "120 to 140": 0, "140 to 160": 0, "160 to 180": 1, "over 180": 5}, "percent_of_heat_by_branch": {"1": 32, "2": 29, "3": 26, "4": 1, "5": 2, "6": 2, "7 to 24": 7}, "modes_that_carry_the_most_heat": [{"branch": 3, "at": "q = (1/11, 0, 0)", "equivalent_wavevectors": 4, "frequency_cm-1": 30, "speed_km_per_s": 5.5, "lifetime_ps": 290, "percent_of_heat": 9.2}, {"branch": 2, "at": "q = (1/11, 0, 0)", "equivalent_wavevectors": 4, "frequency_cm-1": 20, "speed_km_per_s": 3.5, "lifetime_ps": 520, "percent_of_heat": 6.8}, {"branch": 3, "at": "q = (1/11, 0, 1/5)", "equivalent_wavevectors": 8, "frequency_cm-1": 47, "speed_km_per_s": 4.9, "lifetime_ps": 110, "percent_of_heat": 5.7}, {"branch": 1, "at": "q = (1/11, 0, 1/5)", "equivalent_wavevectors": 8, "frequency_cm-1": 21, "speed_km_per_s": 2.5, "lifetime_ps": 350, "percent_of_heat": 4.4}, {"branch": 3, "at": "q = (0, 0, 1/5)", "equivalent_wavevectors": 2, "frequency_cm-1": 32, "speed_km_per_s": 4.8, "lifetime_ps": 250, "percent_of_heat": 3.8}, {"branch": 1, "at": "q = (1/11, 1/11, 0)", "equivalent_wavevectors": 4, "frequency_cm-1": 21, "speed_km_per_s": 2.7, "lifetime_ps": 440, "percent_of_heat": 3.1}, {"branch": 3, "at": "q = (1/11, 1/11, 0)", "equivalent_wavevectors": 4, "frequency_cm-1": 44, "speed_km_per_s": 5.4, "lifetime_ps": 110, "percent_of_heat": 3.1}, {"branch": 1, "at": "q = (1/11, 0, 0)", "equivalent_wavevectors": 4, "frequency_cm-1": 18, "speed_km_per_s": 3.4, "lifetime_ps": 260, "percent_of_heat": 3.0}], "heat_capacity_weighted_anharmonic_linewidth_percent_of_frequency": 0.82, "cubic_forces_at_classical_thermal_displacements_percent_of_harmonic": 17, "four_phonon_percent_of_heat_carrying_phonons_scattering": 11, "tunnelling_percent_of_conductivity": 1}, "measured": ["Measured: thermal conductivity 13.6 W/(m K) (chalcopyrite, single crystal).", "Measured: thermal conductivity 13.6 W/(m K) (295 K)."], "structure": {"cell": {"a": 5.696, "c": 10.476}, "sites": [["Cd", "4a", 0, 0, 0], ["Si", "4b", 0, 0, 0.5], ["P", "8d", 0.2963, 0.25, 0.125]], "relaxed_in": "r²SCAN", "starting_structure": "a calculated one from the Open Quantum Materials Database"}, "ground_state": {"method": "r²SCAN", "program": "dft", "energy_above_hull_meV_per_atom": 0, "magnetic_order": "none"}, "notes_on_the_results": {"notes": ["The conductivity would be 13% higher without four-phonon scattering, and unchanged in the relaxation-time approximation.", "Our own correction for the longest sound waves, which phono3py's mesh samples poorly, gives 20% of the conductivity.", "A separate calculation of its harmonic spectrum, by frozen waves, found no imaginary mode at its own wavevectors."]}, "run_times": {"this_property": ["Drawing of randomly displaced supercells: 2 s on 4 vCPUs (AMD EPYC).", "r²SCAN single point, 68 runs: from 6 s (24 atoms, 32 k-points) to 38 s (40 atoms, 9 k-points) on 16 vCPUs, summing to 16 min.", "r²SCAN single point, 76 runs: from 13 s (24 atoms, 12 k-points) to 46 s (32 atoms, 12 k-points) on 4 vCPUs, summing to 36 min.", "r²SCAN DFPT permittivity and Born charges with their ground state (8 atoms, 5×5×5 k-mesh, 6×6×6 k-mesh for the field's response in a reduced basis): 2.0 min on 16 vCPUs (Intel Xeon).", "phono3py and FourPhonon, phonon Boltzmann transport with three-phonon scattering and randomly sampled four-phonon processes, after a fit of force constants to given forces (8 atoms, 1,210 three-phonon q-points): 2.5 min on 16 vCPUs (Intel Xeon).", "Together these used 7.8 vCPU-hours."]}}